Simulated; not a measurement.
{"material": "amorphous SiO₂/largely crystalline HfO₂ with an oxide layer of 75% W and 25% Ge", "family": "dipole layers between amorphous silica and largely crystalline hafnia", "design": {"dopant": "W", "codopant": "Ge", "share": 25}, "added_cations_1e14_per_cm2": {"Ge": 1.81, "W": 5.44}, "method": "Learned potentials made this structure. NEP89 quenched the two films, and PET-MAD relaxed them, and then, with every mass set to 25 u, melted the middle of the stack at 5000 K, held it at 3200 K for 4.5 ps, cooled it to 1400 K in 9 ps and then to 100 K, and relaxed it. r²SCAN at 500 eV (PAW, Γ point, dipole correction) then relaxed it for up to 12 steps, towards 0.12 eV/Å. Atoms tagged 0 stayed where the potentials put them, and those tagged 2 moved as one body. The undoped stacks' and crystalline oxides' values were calculated beforehand in the DFT code, with the same PAW files. A threshold shift is the vacuum step of a blank, which is the same stack with a layer of HfO₂, less this stack's.", "check_against_measurements": "This method missed its check: for six elements, differences between mean shifts were 0.32 V off, where 0.25 was allowed and predicting no change gives 0.44. That supports a large change's direction, and not its size. The other quantities are unchecked. No measured shift was compared for Ge. No measured shift was compared for W.", "limits": "There is no silicon channel, gate metal or fixed charge, and the layer was put at the interface by hand. The potentials have no explicit long-range electrostatics. PET-MAD's energies favour large dipoles more than r²SCAN's do, so it probably exaggerates differences between layers. The slab's free faces can set its gap. The melt's height is fixed by an assumed volume for each oxide, which the added thickness mostly repeats.", "note": "This is one small glass. Its step scatters from glass to glass by 0.6 to 1.2 V, depending on the layer, so only the mean of many is a prediction. A state's shares are as the DFT code divides it among the atoms, and another division would give other shares.", "zero_of_the_shifts": "The blank only adds HfO₂ to HfO₂, which should shift nothing, yet its vacuum step lies 0.26 ± 0.05 V from that of the stack with no layer, for an unknown cause. So the zero of these shifts is unsure by about that much, and those from the blank were mostly more negative than the measured ones.", "threshold_shift_of_all_cells_V": {"mean": -0.291, "standard_error": 0.09, "cells": 120, "mean_from_the_stack_with_no_layer": -0.028}, "r2SCAN": {"vacuum_step_hafnia_less_silica_eV": -1.895, "slab_gap_eV": 2.532, "highest_filled_state_shares": {"Si": 0.05, "O": 0.95, "Hf": 0.0, "Ge": 0.0, "W": 0.0}, "lowest_empty_state_shares": {"Si": 0.01, "O": 0.4, "Hf": 0.02, "Ge": 0.0, "W": 0.57}, "threshold_shift_V": -0.247, "largest_force_left_eV_per_angstrom": 0.11, "dopants": {"Ge": {"effective_coordination_number": 4.43, "oxygen_bond_angstrom": 1.775, "share_of_its_oxygens_on_Si": 0.22, "share_of_its_oxygens_on_Hf": 0.56}, "W": {"effective_coordination_number": 4.22, "oxygen_bond_angstrom": 1.816, "share_of_its_oxygens_on_Si": 0.17, "share_of_its_oxygens_on_Hf": 0.43}}, "Si_O_Si_bridges": 45, "oxygens_on_one_Si": 7, "O_O_bonds": 0}, "structure_from_the_learned_potentials": {"cell_angstrom": [10.5, 10.5, 30.0], "elements": "Si Si O O O Si O Si Si O O Si O O Si O O O O O O Si O O Si Si Si Si O O O Si O O O O Si O Si O O O O O Si O O O Si O O Si O Si O O Si O O O Si O Si O O O O O Si O Si O Hf O Hf O O O O O O O O O Hf Hf Hf Hf O O O O O O O Hf Hf Hf O O O O O Hf Hf O O O O Hf O Hf O O O Hf O Hf Hf O Hf O O Hf O O O O Hf Hf Hf O Hf O O O O O Hf O Hf O O O O O Ge O O W O W O O W O O O O W O O O W O O O W O O O O O Ge", "tags": "110100111011100001001011010000100110001000000011011111000101111100111011111111111121212121222112112221222221222212122122121212212121112121111222111111111111111111111111111111", "positions_angstrom": [[7.147, 6.834, 11.693], [5.638, 7.477, 9.359], [6.332, 1.3, 5.06], [6.263, 3.584, 15.6], [5.314, 8.679, 8.267], [4.929, 1.329, 5.913], [1.275, 3.44, 11.324], [7.563, 4.129, 10.343], [0.871, 9.349, 12.069], [9.841, 3.925, 6.787], [5.984, 5.763, 12.382], [8.768, 1.466, 11.559], [0.63, 8.066, 13.124], [1.359, 10.039, 5.306], [8.41, 9.022, 7.254], [3.289, 8.158, 5.486], [5.456, 6.79, 6.283], [7.962, 5.595, 10.906], [3.045, 9.826, 7.499], [9.927, 9.384, 6.825], [5.358, 3.124, 12.928], [8.284, 3.799, 7.248], [2.177, 1.291, 10.119], [5.789, 3.59, 18.262], [10.483, 0.13, 5.951], [10.316, 0.976, 14.034], [7.74, 1.018, 5.834], [6.879, 6.454, 6.977], [4.402, 2.863, 5.993], [0.426, 1.409, 6.822], [10.173, 1.472, 10.776], [3.821, 6.833, 6.266], [3.861, 0.31, 5.223], [3.698, 4.521, 11.614], [9.522, 5.566, 13.099], [8.003, 7.577, 6.649], [0.567, 2.962, 7.213], [3.082, 6.84, 7.744], [0.921, 2.285, 10.236], [7.867, 2.301, 6.82], [8.279, 9.181, 8.846], [9.19, 0.723, 5.08], [6.716, 6.516, 8.597], [3.444, 5.372, 5.639], [4.472, 10.071, 8.272], [1.948, 3.514, 6.638], [2.969, 3.058, 13.976], [8.096, 2.888, 11.249], [2.856, 9.693, 5.869], [8.418, 7.938, 11.505], [5.95, 3.974, 10.464], [3.362, 5.767, 8.885], [6.179, 7.868, 10.807], [4.178, 2.134, 13.427], [8.104, 3.951, 8.84], [0.556, 2.949, 8.831], [3.469, 4.04, 6.589], [10.348, 9.284, 10.806], [7.447, 10.14, 6.616], [0.791, 0.171, 13.012], [5.283, 4.391, 11.886], [2.38, 9.467, 11.459], [2.181, 4.756, 11.234], [9.968, 6.67, 15.457], [3.98, 4.497, 8.094], [5.157, 0.792, 7.447], [2.065, 5.378, 9.747], [4.4, 6.538, 9.816], [3.165, 0.315, 10.95], [7.414, 4.981, 6.552], [8.714, 9.193, 10.5], [10.018, 10.464, 15.25], [7.625, 6.542, 20.896], [2.094, 3.249, 16.85], [7.641, 1.355, 20.598], [5.845, 5.504, 21.316], [1.808, 0.25, 20.335], [3.262, 5.468, 17.524], [9.417, 0.276, 20.789], [3.85, 9.793, 19.433], [7.413, 4.991, 19.592], [4.144, 4.592, 19.905], [2.352, 9.625, 24.932], [3.58, 2.128, 19.085], [2.349, 2.941, 23.406], [3.802, 1.046, 20.65], [5.849, 8.19, 23.412], [9.277, 9.144, 19.589], [4.1, 6.786, 22.926], [1.299, 5.053, 14.784], [9.351, 9.621, 24.937], [7.599, 9.308, 23.119], [2.349, 1.564, 24.879], [9.335, 8.004, 21.29], [5.237, 8.99, 17.263], [4.102, 0.275, 24.504], [1.902, 9.721, 18.589], [9.281, 4.097, 19.389], [2.35, 6.815, 24.882], [0.6, 9.308, 23.116], [0.603, 6.787, 22.925], [6.037, 2.773, 21.119], [0.6, 4.058, 23.114], [5.85, 2.941, 23.406], [7.601, 0.274, 24.505], [2.348, 4.373, 24.933], [7.598, 6.788, 22.926], [1.998, 5.516, 20.057], [4.099, 1.537, 22.922], [7.6, 5.524, 24.505], [0.602, 1.536, 22.921], [9.35, 2.94, 23.406], [9.519, 5.523, 20.84], [5.851, 4.369, 24.935], [5.714, 8.019, 21.208], [4.1, 5.525, 24.507], [7.601, 1.536, 22.922], [8.901, 10.437, 16.821], [0.601, 5.524, 24.504], [9.35, 6.811, 24.879], [0.542, 1.73, 20.84], [4.1, 4.059, 23.118], [2.46, 7.746, 21.349], [9.35, 8.19, 23.41], [4.712, 7.185, 18.995], [4.103, 9.311, 23.115], [9.35, 1.56, 24.875], [10.477, 10.444, 18.172], [2.351, 8.191, 23.409], [5.856, 9.151, 19.443], [0.601, 0.275, 24.502], [2.989, 0.151, 16.89], [4.024, 6.443, 20.862], [5.841, 0.298, 20.647], [5.849, 9.619, 24.94], [3.782, 1.119, 12.22], [9.351, 4.371, 24.933], [2.343, 2.572, 21.333], [2.54, 3.794, 18.778], [4.837, 6.866, 15.738], [0.703, 6.79, 20.792], [5.851, 1.559, 24.874], [7.601, 4.059, 23.116], [5.847, 6.81, 24.881], [2.52, 8.098, 17.292], [8.996, 1.36, 13.166], [1.744, 3.353, 15.178], [1.595, 5.839, 12.281], [9.221, 8.278, 17.455], [6.372, 8.071, 15.174], [8.046, 2.499, 19.025], [4.638, 0.107, 16.237], [0.43, 2.339, 14.658], [10.033, 5.827, 18.272], [0.453, 6.26, 13.648], [8.17, 1.716, 16.486], [0.613, 3.108, 19.286], [8.368, 4.459, 17.177], [8.044, 0.104, 11.027], [3.953, 7.055, 17.315], [7.507, 9.347, 15.717], [0.683, 8.282, 19.399], [4.279, 10.404, 9.849], [7.072, 3.122, 17.017], [7.275, 6.777, 16.383], [9.271, 2.824, 21.228], [7.584, 7.864, 19.404], [9.035, 6.56, 16.937], [5.011, 9.265, 14.805], [4.556, 1.22, 14.742], [6.959, 7.582, 13.606], [7.67, 10.3, 18.854], [5.676, 1.172, 17.148], [5.857, 4.147, 20.017]]}, "structure_after_r2SCAN": {"cell_angstrom": [10.5, 10.5, 30.0], "elements": "Si Si O O O Si O Si Si O O Si O O Si O O O O O O Si O O Si Si Si Si O O O Si O O O O Si O Si O O O O O Si O O O Si O O Si O Si O O Si O O O Si O Si O O O O O Si O Si O Hf O Hf O O O O O O O O O Hf Hf Hf Hf O O O O O O O Hf Hf Hf O O O O O Hf Hf O O O O Hf O Hf O O O Hf O Hf Hf O Hf O O Hf O O O O Hf Hf Hf O Hf O O O O O Hf O Hf O O O O O Ge O O W O W O O W O O O O W O O O W O O O W O O O O O Ge", "tags": "110100111011100001001011010000100110001000000011011111000101111100111011111111111121212121222112112221222221222212122122121212212121112121111222111111111111111111111111111111", "positions_angstrom": [[7.155, 6.889, 11.672], [5.64, 7.484, 9.349], [6.332, 1.3, 5.06], [6.347, 3.776, 15.354], [5.314, 8.679, 8.267], [4.929, 1.329, 5.913], [1.259, 3.475, 11.313], [7.489, 4.169, 10.309], [0.861, 9.466, 12.019], [9.841, 3.925, 6.787], [5.953, 5.862, 12.354], [8.651, 1.502, 11.514], [0.588, 8.225, 13.103], [1.359, 10.039, 5.306], [8.41, 9.022, 7.254], [3.289, 8.158, 5.486], [5.456, 6.79, 6.283], [7.935, 5.606, 10.909], [3.045, 9.826, 7.499], [9.927, 9.384, 6.825], [5.312, 3.244, 12.805], [8.284, 3.799, 7.248], [2.092, 1.276, 10.136], [5.843, 3.813, 17.991], [10.483, 0.13, 5.951], [10.312, 1.144, 13.897], [7.74, 1.018, 5.834], [6.879, 6.454, 6.977], [4.402, 2.863, 5.993], [0.426, 1.409, 6.822], [10.061, 1.584, 10.754], [3.821, 6.833, 6.266], [3.861, 0.31, 5.223], [3.617, 4.693, 11.618], [9.409, 5.71, 13.11], [8.003, 7.577, 6.649], [0.567, 2.962, 7.213], [3.082, 6.84, 7.744], [0.87, 2.31, 10.246], [7.867, 2.301, 6.82], [8.279, 9.181, 8.846], [9.19, 0.723, 5.08], [6.716, 6.516, 8.597], [3.444, 5.372, 5.639], [4.472, 10.071, 8.272], [1.948, 3.514, 6.638], [2.904, 3.147, 13.818], [7.901, 2.885, 11.225], [2.856, 9.693, 5.869], [8.459, 7.948, 11.439], [5.862, 4.122, 10.377], [3.368, 5.772, 8.874], [6.194, 7.92, 10.776], [4.142, 2.262, 13.29], [8.104, 3.951, 8.84], [0.556, 2.949, 8.831], [3.469, 4.04, 6.589], [10.339, 9.39, 10.765], [7.447, 10.14, 6.616], [0.8, 0.346, 12.883], [5.214, 4.536, 11.81], [2.387, 9.492, 11.452], [2.099, 4.829, 11.174], [10.023, 6.86, 15.37], [3.98, 4.497, 8.094], [5.157, 0.792, 7.447], [2.031, 5.38, 9.665], [4.396, 6.554, 9.814], [3.146, 0.341, 10.92], [7.414, 4.981, 6.552], [8.713, 9.228, 10.468], [10.173, 10.673, 15.174], [7.63, 6.742, 20.641], [2.026, 3.4, 16.662], [7.652, 1.546, 20.334], [5.85, 5.7, 21.056], [1.861, 0.428, 20.114], [3.302, 5.618, 17.261], [9.43, 0.473, 20.572], [3.886, 9.97, 19.193], [7.444, 5.18, 19.363], [4.16, 4.786, 19.644], [2.363, 9.829, 24.662], [3.621, 2.313, 18.828], [2.361, 3.145, 23.136], [3.838, 1.243, 20.398], [5.86, 8.394, 23.142], [9.319, 9.35, 19.366], [4.111, 6.99, 22.656], [1.329, 5.228, 14.625], [9.362, 9.825, 24.667], [7.61, 9.512, 22.849], [2.36, 1.768, 24.609], [9.348, 8.191, 21.03], [5.308, 9.137, 17.017], [4.113, 0.479, 24.234], [1.938, 9.913, 18.357], [9.311, 4.292, 19.215], [2.361, 7.019, 24.612], [0.611, 9.512, 22.846], [0.614, 6.991, 22.655], [6.047, 2.966, 20.844], [0.611, 4.262, 22.844], [5.861, 3.145, 23.137], [7.612, 0.478, 24.235], [2.359, 4.577, 24.663], [7.609, 6.992, 22.656], [2.009, 5.698, 19.804], [4.11, 1.741, 22.653], [7.612, 5.728, 24.235], [0.614, 1.74, 22.651], [9.361, 3.144, 23.136], [9.516, 5.7, 20.68], [5.862, 4.573, 24.666], [5.753, 8.213, 20.943], [4.111, 5.729, 24.237], [7.612, 1.74, 22.652], [8.945, 10.679, 16.647], [0.612, 5.728, 24.234], [9.362, 7.015, 24.609], [0.563, 1.896, 20.57], [4.112, 4.263, 22.848], [2.466, 7.929, 21.079], [9.361, 8.394, 23.14], [4.765, 7.352, 18.738], [4.114, 9.515, 22.845], [9.361, 1.764, 24.605], [10.519, 10.699, 18.02], [2.362, 8.395, 23.139], [5.883, 9.338, 19.188], [0.612, 0.479, 24.232], [3.039, 0.33, 16.705], [4.032, 6.63, 20.599], [5.862, 0.484, 20.398], [5.861, 9.823, 24.671], [3.778, 1.178, 12.153], [9.362, 4.575, 24.664], [2.356, 2.78, 21.055], [2.556, 3.968, 18.553], [4.856, 7.081, 15.481], [0.71, 6.968, 20.523], [5.862, 1.763, 24.604], [7.612, 4.263, 22.846], [5.858, 7.014, 24.612], [2.555, 8.262, 17.081], [8.907, 1.373, 13.118], [1.688, 3.508, 14.993], [1.41, 5.968, 12.094], [9.278, 8.54, 17.255], [6.419, 8.288, 15.007], [8.075, 2.703, 18.772], [4.693, 0.288, 16.055], [0.328, 2.595, 14.408], [10.023, 6.1, 18.192], [0.384, 6.403, 13.54], [8.26, 1.962, 16.243], [0.622, 3.301, 19.051], [8.442, 4.711, 16.942], [7.988, 0.112, 10.991], [3.982, 7.215, 17.072], [7.597, 9.549, 15.504], [0.712, 8.488, 19.165], [4.268, 10.445, 9.833], [7.164, 3.363, 16.778], [7.284, 7.019, 16.262], [9.29, 3.011, 20.972], [7.622, 8.037, 19.121], [9.043, 6.802, 16.821], [5.101, 9.5, 14.577], [4.576, 1.431, 14.628], [7.003, 7.698, 13.467], [7.699, 10.506, 18.649], [5.766, 1.309, 16.972], [5.872, 4.347, 19.748]]}, "run_times": ["melt and quench of 2 cells with the learned potential PET-MAD, 64 runs (174 atoms): 2,269 to 6,109 s each on 4 vCPUs (AMD EPYC, Intel Xeon).", "r²SCAN relaxation, 127 runs (174 atoms): 127 to 1,361 s each on 16 vCPUs (AMD EPYC, Intel Xeon).", "HSE06 single point, 4 runs (174 atoms): 421 to 807 s each on 16 vCPUs (AMD EPYC, Intel Xeon)."]}